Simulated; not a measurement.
{"formula": "BiSbTe3", "space_group": "P2/m", "property": "a dopant's or impurity's charge states, levels and formation energy", "of": {"defect": "Y on Bi's site"}, "series": ["Guests on Bi's site in BiSbTe3 (P2/m)", "Y on Bi's site in different crystals"], "results": {"r²SCAN+rVV10": {"method": {"name": "r²SCAN+rVV10 supercell at one k-point, searched from several starting structures in PBEsol, corrected for its size, and set against HSE06's band edges, with the energies of the states that are stable or nearly so from a larger supercell of 100 atoms at four k-points", "program": "VASP 6.6.1 for the supercells and the alignment of the band edges, and our DFT code for the host's permittivities, gap in HSE06 and competing phases, with our own scripts for the search, the relaxations and the size correction", "known_error": "As it's run here, against 16 measured levels of s and p elements on a site (12 in Si or Ge), this method was 0.09 eV off on average, or 7% of the gap (34% at worst), where guessing mid-gap is 31% off. That passed our mark. It gave no value for 2 more. For impurities of all sorts it missed our pass mark in Ge, since it lacked over a fifth of the levels and it often mistook the change from one guest to another: 29 levels were 24% of the gap off on average, and mostly too high. The tests of the method as it's run here weren't blind: the calculation, and our rules for which values count, were refined after results on those cases had been seen, though nothing was fitted to them. Formation energies were checked only for 8 interstitial 3d metals in Si, and were 0.43 eV (16%) from measured ones on average, and mostly too low.", "formation_energies": "They are VASP's, all lowered by 0.02 eV, which is our DFT code's difference from it on single points at a charge of 0, each with its own elements. That is because VASP's PAW files here are lighter."}, "values": {"host_band_gap_in_HSE06_eV": 0.6, "stable_charges": [0], "transition_levels": [], "formation_energy_with_fermi_level_at_valence_band_top_eV": {"0": 0.21}, "formation_energy_with_fermi_level_in_mid_gap_eV": 0.21, "growth_for_these_energies": {"favours_the_defect": "most", "chemical_potentials_from_elements_at_0_K_eV": {"Y": -4.07, "Bi": -0.53}, "in_equilibrium_with": ["solid Bi₂Te₃ from the Materials Project", "solid Y₂Te₃ from the Materials Project"]}}, "bader_charges": {"method": "Bader's partition of r²SCAN+rVV10's density in our DFT code, on VASP's structures and spins, in units of e. They are usually much smaller than formal charges.", "by_the_cell's_charge": {"0": {"guest": 1.83, "atom_that_it_replaces": 0.77, "nearest_neighbours": [{"element": "Te", "count": 6, "mean_charge": -0.68, "in_the_perfect_crystal": -0.5}]}}}, "second_code": {"method": "Our DFT code repeated the stable states in r²SCAN+rVV10 as single points on VASP's structures and spins, with its own PAW files and its own energies of the elements. It then searched each for a lower electronic state, with the spin free and the atoms held. The structures, the band edges, any change in a larger supercell and any hydrogen-like estimate are taken from the first calculation, so those aren't checked.", "formation_energy_from_the_elements_in_mid_gap": {"VASP_eV": -3.32, "dft_eV": -3.34, "difference_as_percent": -0.5}, "search_by_charge": {"0": "It found no state more than 0.05 eV lower."}}}, "HSE06": {"method": {"name": "HSE06 supercell at one k-point, with the atoms relaxed from where r²SCAN+rVV10 left them after a search in PBEsol, and corrected for its size, with r²SCAN+rVV10's changes of energy in a larger supercell of 100 atoms at four k-points", "program": "Our DFT code, after the semilocal runs in VASP 6.6.1, with our own scripts for the search, the relaxations and the size correction", "known_error": "As it's run here, against 18 measured levels of s and p elements on a site (13 in Si or Ge), this method was 0.08 eV off on average, or 9% of the gap (36% at worst), and mostly too high, where guessing mid-gap is 32% off. That passed our mark. For impurities of all sorts it missed our pass mark in Ge, since it lacked over a fifth of the levels and it often mistook the change from one guest to another: 30 levels were 24% of the gap off on average, and mostly too high. The tests of the method as it's run here weren't blind: the calculation, and our rules for which values count, were refined after results on those cases had been seen, though nothing was fitted to them."}, "values": {"host_band_gap_eV": 0.63, "stable_charges": [0], "transition_levels": []}}, "DD-RSH-CAM": {"method": {"name": "DD-RSH-CAM supercell at one k-point, with the atoms relaxed from where r²SCAN+rVV10 left them after a search in PBEsol, and corrected for its size, with r²SCAN+rVV10's changes of energy in a larger supercell of 100 atoms at four k-points", "program": "Our DFT code, after the semilocal runs in VASP 6.6.1, with our own scripts for the search, the relaxations and the size correction", "known_error": "As it's run here, against 16 measured levels of s and p elements on a site (13 in Si or Ge), this method was 0.10 eV off on average, or 10% of the gap (42% at worst), and mostly too high, where guessing mid-gap is 31% off. That passed our mark. It gave no value for 2 more. For impurities of all sorts it missed our pass mark in Ge, since it lacked over a fifth of the levels and it often mistook the change from one guest to another: 30 levels were 23% of the gap off on average, and mostly too high. The tests of the method as it's run here weren't blind: the calculation, and our rules for which values count, were refined after results on those cases had been seen, though nothing was fitted to them."}, "values": {"host_band_gap_eV": 0.47, "stable_charges": [0], "transition_levels": []}}}, "agreement": "The functionals r²SCAN+rVV10, HSE06 and DD-RSH-CAM agree that this defect stays neutral, with no donor or acceptor level. These results aren't independent: the hybrids start from r²SCAN+rVV10's structures and spins, or from each other's, and try no other charge, and r²SCAN+rVV10 takes HSE06's band edges.", "formation_energy_from_the_elements_in_mid_gap": {"about": "The guest comes from its element at 0 K, and any atom that it replaces returns to its own, so no compound limits their chemical potentials. The Fermi level is in the middle of HSE06's gap, and each method has its own lowest charge there. The elements have r²SCAN's structures and magnetic orders in each method, but for weak moments and moves worth under 0.05 eV, and any change that r²SCAN found in a larger supercell is added in each. Unless it's noted otherwise, the r²SCAN and rev-vdW-DF2 values are VASP's, shifted by our DFT code's difference from it on single points in r²SCAN. The HSE06 value comes from the same code and supercells as its levels, with no dispersion forces. The rev-vdW-DF2 value comes from single points in VASP on r²SCAN's structures and spins, at each charge within 0.5 eV of the lowest in r²SCAN. HSE06's and rev-vdW-DF2's formation energies haven't been checked against measurements. HSE06's value rests on elemental Y, and a hybrid is poorly suited to a metal with partly filled d bands.", "r²SCAN+rVV10": {"program": "VASP, shifted towards our DFT code", "charge": 0, "energy_eV": -3.34}, "HSE06": {"program": "our DFT code", "charge": 0, "energy_eV": -3.45, "by_charge_with_fermi_level_at_valence_band_top_eV": {"0": -3.45}}, "rev-vdW-DF2": {"program": "VASP, shifted towards our DFT code", "charge": 0, "energy_eV": -2.85}, "agreement": {"on_the_sign": "they agree", "spread_eV": 0.6, "spread_as_percent_of_the_mean_size": 19}}, "explaining_quantities": {"about": "These are for the first supercell, and the charges that came out stable, except those whose energy is only an estimate. Each functional relaxes from the last one's structure, and stops once it's predicted to gain under 8 meV more (16 in r²SCAN, after its first step), so distances may be a few hundredths of an Å off its own minimum, or still the last one's. One k-point can split bonds that should be equal, by as much as 6% for a soft centre in a narrow gap, and so a splitting of that size doesn't show a real distortion. A guest's move off its site may be false too. Orbitals are Kohn–Sham ones at the supercell's one k-point, which misses the band edges, and count from that functional's own valence-band top with no correction for the cell's charge, so they aren't transition levels. The nearest atoms needn't all be bonded.", "host_band_edges_on_r²SCAN+rVV10's_structure_with_the_mean_potentials_aligned": {"r²SCAN+rVV10": {"valence_band_top_eV": 0.0, "conduction_band_bottom_eV": 0.44}, "HSE06": {"valence_band_top_eV": -0.16, "conduction_band_bottom_eV": 0.44}}, "host_static_permittivity_in_r²SCAN_principal_values": [27.1, 157.0, 159.9], "r²SCAN+rVV10": {"moments_and_shares": "within VASP's atomic spheres", "nearest_atoms_of_the_replaced_atom_Å": {"Te": [3.05, 3.06, 3.09, 3.22, 3.22, 3.24]}, "by_charge": {"0": {"nearest_atoms_Å": {"Te": [3.09, 3.09, 3.09, 3.1, 3.1, 3.1]}, "guest_off_its_site_Å": 0.15, "largest_move_of_a_host_atom_Å": 0.09, "the_cell's_moment_μB": 0, "highest_filled_orbital": {"eV": -0.25, "percent_on_the_guest": 2}, "lowest_empty_orbital": {"eV": 0.7, "percent_on_the_guest": 1}}}}, "HSE06": {"moments_and_shares": "Hirshfeld's and Voronoi's, in our DFT code", "nearest_atoms_of_the_replaced_atom_Å": {"Te": [3.04, 3.06, 3.08, 3.21, 3.21, 3.23]}, "by_charge": {"0": {"nearest_atoms_Å": {"Te": [3.07, 3.07, 3.07, 3.08, 3.09, 3.09]}, "guest_off_its_site_Å": 0.15, "largest_move_of_a_host_atom_Å": 0.09, "the_cell's_moment_μB": 0, "highest_filled_orbital": {"eV": -0.25, "percent_on_the_guest": 2}, "lowest_empty_orbital": {"eV": 0.97, "percent_on_the_guest": 1}}}}, "DD-RSH-CAM": {"moments_and_shares": "Hirshfeld's and Voronoi's, in our DFT code", "nearest_atoms_of_the_replaced_atom_Å": {"Te": [3.05, 3.06, 3.09, 3.22, 3.22, 3.24]}, "by_charge": {"0": {"nearest_atoms_Å": {"Te": [3.07, 3.08, 3.08, 3.08, 3.08, 3.09]}, "guest_off_its_site_Å": 0.16, "largest_move_of_a_host_atom_Å": 0.11, "the_cell's_moment_μB": 0, "highest_filled_orbital": {"eV": -0.27, "percent_on_the_guest": 2}, "lowest_empty_orbital": {"eV": 0.79, "percent_on_the_guest": 1}}}}}, "structure": {"host": {"relaxed_in": "r²SCAN+rVV10", "relaxed_by": "our DFT code", "cell": {"a": 7.526, "b": 4.339, "c": 10.692, "beta": 103.61}, "sites": [["Bi", "2m", 0.3967, 0, 0.1951], ["Sb", "2n", 0.1013, 0.5, 0.8084], ["Te", "1a", 0, 0, 0], ["Te", "1e", 0.5, 0.5, 0], ["Te", "2m", 0.2064, 0, 0.646], ["Te", "2n", 0.2771, 0.5, 0.3604]], "starting_structure": "an ordered model of a disordered alloy, made by putting other elements into a structure from the Materials Project or the Crystallography Open Database and relaxing it with the learned potential PET-OMat"}, "defect_in_r²SCAN+rVV10": {"supercell_vectors_Å": [[-7.526, 8.678, 0.004], [5.016, 4.339, 10.388], [2.51, 8.678, -10.393]], "the_16_nearest_atoms_from_the_guest_by_charge_Å": {"0": [["Te", -1.29, -2.14, 1.82], ["Te", -2.47, -0.02, -1.86], ["Te", 1.27, 2.13, -1.85], ["Te", -1.25, 2.14, 1.86], ["Te", 2.57, -0.01, 1.73], ["Te", 1.23, -2.15, -1.87], ["Sb", -3.7, 2.18, 0.15], ["Sb", -3.72, -2.17, 0.12], ["Bi", 0.0, 4.32, 0.17], ["Bi", -0.01, -4.32, 0.15], ["Sb", 3.79, -2.17, 0.11], ["Sb", 3.81, 2.16, 0.12], ["Sb", -1.26, 2.16, -3.91], ["Sb", -1.26, -2.21, -3.9], ["Bi", 2.54, -0.02, -3.93], ["Te", -4.91, -0.02, 1.82]]}}}, "notes": {"on all the methods": ["Charges from +2 to −2 were calculated, in a supercell of 50 atoms whose images lie 11.5 Å apart. There, at one mean-value k-point, away from Γ, VASP relaxed 38 defect structures with PBEsol, and then, with r²SCAN+rVV10, the best at each charge that the defect held. A relaxation stops, often at its first step in the second functional, once it is predicted to gain under 4 meV more in the first or 8 meV in the second (16 after its first step), and that gain is counted. One that runs out of steps may have up to 50 meV left. The size correction (after Kumagai and Oba) uses a static permittivity of 27 to 160 by axis. Across a direct gap of only 0.47 eV that permittivity may be too large, and so the correction too small. It may also be unconverged. Of the structures in PBEsol, 4 began from random distortions, at a charge of 0. Where PBEsol left other forms near the best there, the lowest few were relaxed in r²SCAN+rVV10 too. That stage found no clearly lower state that is counted.", "An electron that might trap itself beside it wasn't sought.", "Only the nearest neighbours are listed, so longer bonds may be left out.", "Every value leaves out spin–orbit coupling, which in r²SCAN+rVV10 narrows the host's gap by 0.35 eV (78%).", "The host was relaxed with its symmetry kept. On a coarser k-mesh that both codes took, VASP's gap with the supercell's PAW files differs from our DFT code's in HSE06 by −0.069 eV (−11.4%), and in DD-RSH-CAM by −0.055 eV (−11.9%). The conduction-band bottom is set by our DFT code's gap, so depths below it from VASP's cells would change by as much against VASP's own.", "DD-RSH-CAM's share of exact exchange comes from the electronic permittivity in r²SCAN, and wasn't made self-consistent. Fitted to the screening in the random-phase approximation on r²SCAN's bands, its inverse range is 1.17 Å⁻¹.", "Spin–orbit coupling closes the host's gap in r²SCAN, or nearly does, and may invert its bands, so that gap's change may understate how far the edges move.", "The search can still miss a lower structure. In 91 settled defects of a random sample, twelve further random starting structures at each charge that they held lowered the least energy at some Fermi level by over 0.1 eV in 11, in r²SCAN's first supercell. The median of those falls was 0.4 eV (17% of the gap), and the largest 1.9 eV. Counting unstable charges too, 27 of 424 states fell by over 0.1 eV. This record's values include no such further random structures.", "To scale any error here, 0.1 eV is 17% of this crystal's gap in HSE06. The tests and other runs of ours that the methods' notes cite mostly used earlier builds of the programs."], "on r²SCAN+rVV10": ["Aligned by the mean electrostatic potential, HSE06's valence-band top lies 0.16 eV below r²SCAN+rVV10's, and its conduction-band bottom 0.01 eV above r²SCAN+rVV10's, whose gap is 0.44 eV with the supercell's settings. Unless it is said below, a deep level stays put while those edges move, so its depth changes by that edge's shift.", "With r²SCAN+rVV10, VASP also relaxed the states that are stable or nearly so in a larger supercell, of 100 atoms whose images lie 15.1 Å apart, and corrected them likewise. That changed their energies by +0.04 eV at 0. In that cell they and the perfect crystal were last relaxed with four k-points in place of one, which by itself changed their energies by up to 0.01 eV. The results include those changes, while the structures are the first cell's. Any other charge takes the change of the nearest one that was repeated. Counting from the valence-band top, the first cell alone gave no level in the gap.", "The defect is neutral at every Fermi level, with no level in the gap.", "At a charge of 0, it has 6 Te at 3.09 Å, where Bi had 6 Te at 3.06 to 3.23 Å.", "These energies put the crystal 2 meV per atom above its competing phases of other formulas, which is within the functional's error, so it is taken as level with them, which narrows the chemical potentials' range or fixes them.", "With the Fermi level at the valence-band top, the formation energy is 1.38 eV at a charge of +2. By these runs that charge is never stable, and in a larger cell the defect may not keep it.", "The chemical potentials rest on energies at 0 K in r²SCAN+rVV10, by our DFT code, of the elements, the host and any competing phases, each relaxed within its symmetry and searched for lower magnetic states in small cells. Those phases were picked from lists of known and predicted crystals by earlier calculations and learned potentials' estimates, so one may have been missed. Unmeasured cells that seem to be only the host with a little of the guest weren't counted.", "The formation energy depends only on the difference between the two chemical potentials, and other pairs may give the same."], "on HSE06": ["Our DFT code then relaxed the perfect cell and two of the defect's structures in HSE06, on the same lattice but without dispersion forces. The perfect cell's atoms moved by up to 0.05 Å, which gained 0.05 eV, and the defect's structures were given the same moves beforehand. The valence-band top and the gap of 0.63 eV are HSE06's by our DFT code for the crystal's own cell, whose atoms were relaxed likewise, but on a k-mesh and with its symmetry kept. That widened the gap by 0.03 eV.", "At each structure's end our DFT code searched for a lower electronic state, with the net spin free. The atoms were held in that search, so it can miss a state that is lower only once they have moved. For the states that count it found none more than 0.03 eV lower.", "With r²SCAN+rVV10, VASP also relaxed the states that are stable or nearly so in a larger supercell, of 100 atoms whose images lie 15.1 Å apart, and corrected them likewise. That changed their energies by +0.04 eV at 0. In that cell they and the perfect crystal were last relaxed with four k-points in place of one, which by itself changed their energies by up to 0.01 eV. HSE06 wasn't run in that cell, and its energies at those charges are given the same changes. Any other charge takes the change of the nearest one that was repeated.", "The defect is neutral at every Fermi level, with no level found in the gap. No positive state was found to be stable in the gap (though the crossing (+2/0) lies only 0.49 eV inside the valence band). No negative state was found to be stable in the gap.", "Counting from the valence-band top, the study from r²SCAN+rVV10's energies, in HSE06's gap of 0.60 eV on r²SCAN's structure, has no level in the gap.", "At a charge of 0, it has 6 Te at 3.08 Å, where Bi had 6 Te at 3.06 to 3.22 Å.", "The defect's own relaxation in HSE06 gained 0.04 eV at +2 and 0.02 eV at 0."], "on DD-RSH-CAM": ["Our DFT code then relaxed the perfect cell and two of the defect's structures in DD-RSH-CAM, on the same lattice but without dispersion forces. The perfect cell's atoms moved by up to 0.02 Å, which gained 0.00 eV, and the defect's structures were given the same moves beforehand. The valence-band top and the gap of 0.47 eV are DD-RSH-CAM's by our DFT code for the crystal's own cell, whose atoms were relaxed likewise, but on a k-mesh and with its symmetry kept. That widened the gap by 0.01 eV. DD-RSH-CAM's share of exact exchange falls from 100% at short range to 3% at long range, which is the inverse of the crystal's electronic permittivity, and is half way between at 0.4 Å.", "At each structure's end our DFT code searched for a lower electronic state, with the net spin free. The atoms were held in that search, so it can miss a state that is lower only once they have moved. For the states that count it found none more than 0.03 eV lower.", "With r²SCAN+rVV10, VASP also relaxed the states that are stable or nearly so in a larger supercell, of 100 atoms whose images lie 15.1 Å apart, and corrected them likewise. That changed their energies by +0.04 eV at 0. In that cell they and the perfect crystal were last relaxed with four k-points in place of one, which by itself changed their energies by up to 0.01 eV. DD-RSH-CAM wasn't run in that cell, and its energies at those charges are given the same changes. Any other charge takes the change of the nearest one that was repeated.", "The defect is neutral at every Fermi level, with no level found in the gap. No positive state was found to be stable in the gap. No negative state was found to be stable in the gap.", "Counting from the valence-band top, the study from r²SCAN+rVV10's energies, in HSE06's gap of 0.6 eV, has no level in the gap.", "At a charge of 0, it has 6 Te at 3.08 Å, where Bi had 6 Te at 3.06 to 3.23 Å.", "The defect's own relaxation in DD-RSH-CAM gained 0.02 eV at +2 and 0.01 eV at 0."]}, "run_times": ["HSE06 single point, with a search for lower states, in our DFT code (50 atoms): 265 s on 8 vCPUs (AMD EPYC).", "HSE06 relaxation, with a search for lower states, in our DFT code, 3 runs (50 atoms): 181 to 370 s each on 8 vCPUs (AMD EPYC).", "HSE06 band edges of the host in our DFT code (10 atoms): 12 s on 16 vCPUs (AMD EPYC).", "HSE06 relaxation of the host's own cell in our DFT code (10 atoms): 47 s on 8 vCPUs (AMD EPYC).", "HSE06 band edges of the host in our DFT code (10 atoms): 24 s on 8 vCPUs (AMD EPYC).", "DD-RSH-CAM single point, with a search for lower states, in our DFT code (50 atoms): 837 s on 8 vCPUs (Intel Xeon).", "DD-RSH-CAM relaxation, with a search for lower states, in our DFT code, 3 runs (50 atoms): 168 to 621 s each on 8 vCPUs (AMD EPYC).", "DD-RSH-CAM band edges of the host in our DFT code (10 atoms): 14 s on 16 vCPUs (AMD EPYC).", "DD-RSH-CAM relaxation of the host's own cell in our DFT code (10 atoms): 58 s on 8 vCPUs (AMD EPYC).", "DD-RSH-CAM band edges of the host in our DFT code (10 atoms): 74 s on 8 vCPUs (Intel Xeon).", "HSE06 single point of a reference in our DFT code, 2 runs (2 atoms): 16 to 20 s each on 8 vCPUs (AMD EPYC).", "r²SCAN+rVV10 single point, with a search for lower states, in our DFT code, 2 runs (50 atoms): 62 to 89 s each on 8 vCPUs (Intel Xeon).", "r²SCAN+rVV10 single point of a reference in our DFT code, 2 runs (2 atoms): 6 to 9 s each on 8 vCPUs (Intel Xeon)."]}